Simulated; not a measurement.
{"formula": "CaMo2O4", "space_group": "Fd-3m", "property": "lattice thermal conductivity", "of": {"temperature_K": 600}, "method": {"name": "the phonons' Boltzmann equation with three-phonon, four-phonon and isotope scattering but none by spins, and wave-like tunnelling between branches, on forces from r²SCAN+U", "program": "The DFT code, phono3py 4.13 and FourPhonon 1.3, with our own scripts for the force constants", "known_error": "In our test of r²SCAN near 300 K on 44 crystals that are bonded in three dimensions, it lay typically 13% above single crystals' measured values and 50% above polycrystals', and one in ten was off by a factor of 2. None of those was a metal or a magnet, or held hydrogen."}, "notes": ["The crystal is taken as perfectly ordered, and any mixing of its elements on one kind of site, as in a solid solution, would usually lower the conductivity, and greatly if their masses differ widely.", "The conductivity is a mean over directions, for the perfect lattice as it is at 0 K, whether or not that survives to this temperature.", "The force constants were fitted to the forces in 22 randomly displaced supercells, with Born charges found by perturbation theory with PBEsol+U, on the crystal as relaxed in that, with a U of 4.38 eV on Mo.", "The strongest bonds set the cubic forces' share, which says little of a loosely held atom.", "The carriers' medians are weighted by the heat that each mode carries, and that of the free path needn't be the product of the other two. These medians follow whichever modes still carry the heat, so more scattering can raise them.", "Branches are counted from the lowest at each wavevector.", "The phonons' mesh has 729 wavevectors, and a listed mode's share of the heat is that of all its equivalent wavevectors together. The modes nearest Γ also stand for the longer waves that the mesh misses, so their shares, and those of the lowest frequencies, depend on the mesh. The four-phonon rates are sampled at random, so the lifetime and share of a mode that is scattered mostly that way can be far off.", "Tunnelling between branches is in the conductivity, and is left out of the shares of the heat and of the medians.", "The grains' walls are taken to scatter every phonon.", "The heat capacity and the diffusivity too are the vibrations' alone.", "Wavevectors q are in the reciprocal axes of the conventional cell.", "The remaining notes are on the crystal's structure and ground state.", "The gap in r²SCAN+U may be too narrow, but a U on Mo or W can also open a gap in a crystal that is really a metal.", "r²SCAN+U can choose the wrong magnetic order, or give one to a crystal that really has none."], "caution": "The crystal's structure or ground state is in some doubt; see the notes after the results.", "structure": {"origin_choice": 2, "cell": {"a": 9.142}, "sites": [["Ca", "8a", 0.125, 0.125, 0.125], ["Mo", "16d", 0.5, 0.5, 0.5], ["O", "32e", 0.2656, 0.2656, 0.2656]], "relaxed_in": "r²SCAN+U (U = 2.7 eV on Mo)", "starting_structure": "a calculated one from the Materials Project"}, "values": {"conductivity_W_per_m_K": 6.3, "isotopically_pure_conductivity_W_per_m_K": 6.4, "conductivity_in_100_nm_grains_W_per_m_K": 4.7, "frequency_below_which_heat_is_carried_in_100_nm_grains_cm-1": {"50%": 78, "90%": 206}, "percent_of_heat_by_the_lowest_three_branches_in_100_nm_grains": 67, "lattice_thermal_diffusivity_mm2_per_s": 2.2, "isochoric_heat_capacity_MJ_per_m3_K": 2.84, "heat_carriers": {"median_free_path_nm": 26, "median_speed_km_per_s": 2.9, "median_lifetime_ps": 7.9, "percent_of_heat_capacity_that_carries_half_the_heat": 1.3}, "frequency_below_which_heat_is_carried_cm-1": {"50%": 67, "90%": 178}, "percent_of_heat_by_frequency_cm-1": {"0 to 25": 8, "25 to 50": 30, "50 to 75": 21, "75 to 100": 14, "100 to 125": 6, "125 to 150": 7, "150 to 175": 4, "175 to 200": 3, "200 to 225": 1, "225 to 250": 2, "over 250": 5}, "percent_of_heat_by_branch": {"1": 23, "2": 28, "3": 25, "4": 2, "5": 4, "6": 4, "7 to 42": 15}, "modes_that_carry_the_most_heat": [{"branch": 3, "at": "q = (1/9, 1/9, 1/9)", "equivalent_wavevectors": 8, "frequency_cm-1": 44, "speed_km_per_s": 6.2, "lifetime_ps": 29, "percent_of_heat": 8.4}, {"branch": 3, "at": "q = (1/3, 1/9, 1/9)", "equivalent_wavevectors": 24, "frequency_cm-1": 79, "speed_km_per_s": 5.7, "lifetime_ps": 8.2, "percent_of_heat": 4.3}, {"branch": 3, "at": "q = (2/9, 2/9, 0)", "equivalent_wavevectors": 12, "frequency_cm-1": 70, "speed_km_per_s": 5.8, "lifetime_ps": 12, "percent_of_heat": 3.4}, {"branch": 3, "at": "q = (2/9, 0, 0)", "equivalent_wavevectors": 6, "frequency_cm-1": 46, "speed_km_per_s": 5.6, "lifetime_ps": 19, "percent_of_heat": 3.2}, {"branch": 2, "at": "q = (1/3, 1/9, 1/9)", "equivalent_wavevectors": 24, "frequency_cm-1": 36, "speed_km_per_s": 2.8, "lifetime_ps": 26, "percent_of_heat": 3.1}, {"branch": 2, "at": "q = (2/9, 0, 0)", "equivalent_wavevectors": 6, "frequency_cm-1": 23, "speed_km_per_s": 2.9, "lifetime_ps": 62, "percent_of_heat": 2.7}, {"branch": 1, "at": "q = (2/9, 0, 0)", "equivalent_wavevectors": 6, "frequency_cm-1": 23, "speed_km_per_s": 2.9, "lifetime_ps": 62, "percent_of_heat": 2.7}, {"branch": 1, "at": "q = (1/3, 1/9, 1/9)", "equivalent_wavevectors": 24, "frequency_cm-1": 32, "speed_km_per_s": 3.2, "lifetime_ps": 16, "percent_of_heat": 2.6}], "heat_capacity_weighted_anharmonic_linewidth_percent_of_frequency": 1.9, "cubic_forces_at_classical_thermal_displacements_percent_of_harmonic": 25, "four_phonon_percent_of_heat_carrying_phonons_scattering": 20, "tunnelling_percent_of_conductivity": 9}, "ground_state": {"method": "r²SCAN+U", "program": "dft", "energy_above_hull_meV_per_atom": 34, "magnetic_order": "antiferromagnetic"}, "notes_on_the_results": {"notes": ["The forces are those of the antiferromagnetic state that was calculated, at 0 K. Its spins then have less symmetry than the crystal, so the fit averages the force constants over their domains, and misses the harmonic forces by 10.4%. Heat that the spins carry is left out, and so is their scattering of phonons. That scattering would lower the lattice's part, above all where the spins are disordered. In our test at 300 K, MnF₂, MnO and MnTe, and NiO and Fe₂O₃ with a U, came out at 0.7 to 1.4 times their measured conductivities, but Cr₂O₃ at 3.4 times.", "The conductivity would be 25% higher without four-phonon scattering, and 1% lower in the relaxation-time approximation.", "Our own correction for the longest sound waves, which phono3py's mesh samples poorly, gives 9% of the conductivity.", "Tunnelling isn't calculated again for the mean values without four-phonon scattering, with one isotope of each element and in grains, but is held at 0.55 W/(m K).", "By the fitted force constants, the lowest optical mode at Γ is 130 cm⁻¹, with 84% of its kinetic energy on Mo and 16% on O; and the lowest mode of the waves that double the cell, at L, is 64 cm⁻¹, moving the atoms mostly across the wavevector, with 70% of its kinetic energy on Mo and 23% on O.", "A separate calculation of its harmonic spectrum, by frozen waves, found no imaginary mode at its own wavevectors.", "The remaining notes are on the crystal's structure and ground state.", "The crystal lies 34 meV per atom above another structure of this formula, one from the Materials Project in space group Pnma.", "In its magnetic order, a distortion strains the crystal by up to 2.2% and shifts atoms by up to 0.06 Å, which is averaged out in the structure that is given.", "A U works against bonds between atoms of Mo or W, and favours moments in their place: in our tests with r²SCAN, it removed the pairs of MoO₂'s measured structure, and took the real La₂Mo₂O₇ from 9 to 67 meV per atom above the hull. Here such atoms have moments and lie near enough to bond, so those moments, the structure and any gap may be false, and the crystal may seem more stable than it is."]}, "run_times": {"this_property": ["Drawing of randomly displaced supercells: 1 s on 4 vCPUs (AMD EPYC).", "r²SCAN+U single point, 26 runs (spin-polarised): from 22 s (84 atoms, 4 k-points) to 2.8 min (140 atoms, 6 k-points) on 16 vCPUs, summing to 23 min.", "PBEsol+U single point, 2 runs (28 atoms, spin-polarised): 24 s (36 k-points) and 43 s (96 k-points) on 4 vCPUs (AMD EPYC).", "PBEsol+U relaxation (28 atoms, 36 k-points, spin-polarised, 6 steps): 14 s on 16 vCPUs (AMD EPYC).", "PBEsol+U single point with band energies, 3 runs (28 atoms, 96 k-points, spin-polarised): from 16 s (bands at 6 k-points) to 45 s (bands at 26 k-points) on 16 vCPUs, summing to 1.7 min.", "PBEsol+U DFPT permittivity and Born charges with their ground state (28 atoms, 36 k-points, 144-point k-mesh for the field's response in a reduced basis, spin-polarised): 3.8 min on 16 vCPUs (AMD EPYC).", "phono3py and FourPhonon, phonon Boltzmann transport with three-phonon scattering and randomly sampled four-phonon processes, after a fit of force constants to given forces (14 atoms, 729 three-phonon q-points): 94 s on 16 vCPUs (AMD EPYC).", "Together these used 8.2 vCPU-hours."]}}